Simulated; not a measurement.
{"formula": "EuTh4As5", "space_group": "C2/m", "property": "relaxed structure and formation energy", "method": {"name": "r²SCAN+rVV10", "program": "our DFT code"}, "notes": ["A learned potential took the relaxation's first steps, and DFT finished it. No distortion of lower symmetry was looked for, except any that an order of spins or orbitals brings, so the crystal may be unstable against one.", "The values with spin–orbit coupling rest on a further run, with no atom moved and the spins started along c. All the others leave it out. In our tests on ThN and ThTe, the coupling raised the formation energy by 0.01 eV per atom in our DFT code, but by 0.06 and 0.03 in VASP.", "The hull is built from a list of measured and predicted phases of these elements, in the same method. Most of those were relaxed by a learned potential and then loosely by DFT, which in a few left the potential's cell as it was.", "In our tests the cohesive energies of Th to Cm missed by up to 1 eV per atom.", "The states at the Fermi level are averaged over about 0.1 eV.", "A label such as Th1 counts that element's sites, in the structure's order.", "Our list of phases has no other structure of this formula, so none was compared.", "r²SCAN puts Eu's filled 4f levels too high, which narrows the gap of a compound of divalent Eu or closes it, and its volume can be 5% too small.", "Thorium has no stable isotope, so this crystal is radioactive."], "caution": "Some of these results are doubtful; see the notes after them.", "values": {"formation_energy_eV_per_atom": -1.63, "energy_above_hull_meV_per_atom": 3, "cohesive_energy_eV_per_atom": 5.94, "band_gap_eV": 0.0, "states_at_fermi_level_per_eV_per_atom": 0.51, "unenhanced_sommerfeld_coefficient_mJ_per_K2_per_mol_of_atoms": 1.19, "density_g_per_cm3": 8.91, "volume_Å3_per_atom": 27.11, "magnetic_order": "antiferromagnetic", "kind_of_order_is_decided_in_this_method": false, "net_moment_μB_per_formula_unit": 0.0, "formation_energy_with_spin_orbit_eV_per_atom": -1.632, "band_gap_with_spin_orbit_eV": 0.0, "states_at_fermi_level_with_spin_orbit_per_eV_per_atom": 0.55, "dimensions_of_bonding": 3, "is_polar": false, "nearest_neighbours_Å": {"Th–As": 2.98, "Eu–As": 3.02}, "neighbours": {"Eu": "6 As (2 at 3.02 and 4 at 3.03 Å) [EuAs₆ octahedron]", "Th1": "6 As at 2.98 to 3.01 Å [ThAs₆ octahedron]", "Th2": "6 As (1 at 2.99, 4 at 3.00 and 1 at 3.01 Å) [ThAs₆ octahedron]", "As1": "6 Th (4 at 3.00 and 2 at 3.01 Å)", "As2": "5 Th (4 at 3.00 and 1 at 3.01 Å) and 1 Eu at 3.02 Å", "As3": "4 Th (1 at 2.98 and 3 at 2.99 Å) and 2 Eu at 3.03 Å"}, "lowest_mixture_of_other_formulas": [{"formula": "EuTh5As6", "space_group": "C2/m", "share_of_atoms": 0.6, "formation_energy_eV_per_atom": -1.626, "structure_is_by_analogy": true}, {"formula": "EuTh3As4", "space_group": "Cmmm", "share_of_atoms": 0.4, "formation_energy_eV_per_atom": -1.641, "structure_is_by_analogy": true}], "energy_above_that_mixture_meV_per_atom": 3}, "structure": {"cell": {"a": 14.081, "b": 4.251, "c": 10.414, "beta": 119.55}, "sites": [["Eu", "2a", 0, 0, 0], ["Th", "4i", 0.2015, 0, 0.8003], ["Th", "4i", 0.4016, 0, 0.6019], ["As", "2c", 0, 0, 0.5], ["As", "4i", 0.2005, 0, 0.302], ["As", "4i", 0.3974, 0, 0.1009]], "relaxed_in": "r²SCAN+rVV10", "before_relaxation": {"source": "a guess, made by putting other elements into another crystal's structure, and relaxing or resizing it with learned potentials", "space_group": "C2/m", "cell": {"a": 14.141, "b": 4.265, "c": 10.448, "beta": 119.52}, "sites": [["Eu", "2a", 0, 0, 0], ["Th", "4i", 0.2014, 0, 0.7994], ["Th", "4i", 0.4018, 0, 0.602], ["As", "2c", 0, 0, 0.5], ["As", "4i", 0.2004, 0, 0.3017], ["As", "4i", 0.3974, 0, 0.1007]]}}, "notes_on_the_results": {"notes": ["Through its 6 As, Eu shares edges with 2 Eu and 10 Th, and corners with 6 Th. Through its 6 As, Th1 shares edges with 3 Eu and 9 Th, and corners with 2 Eu and 4 Th (Th–As–Th 178 to 180°). Through its 6 As, Th2 shares edges with 2 Eu and 10 Th, and corners with 1 Eu and 5 Th (Th–As–Th 178 to 180°).", "The formation energy is relative to distorted bcc Eu (antiferromagnetic in r²SCAN+rVV10), fcc Th and grey As.", "The relaxed crystal is itself among the listed phases, one built by analogy with a form of CaTh₄As₅.", "The magnetic order is undecided, since the lowest states are too close to rank with confidence.", "r²SCAN+rVV10 can choose the wrong magnetic order in a metal."], "on_the_method": {"known_error": "On compounds with a large volume per atom in our tests, it missed measured formation enthalpies by 0.06 eV per atom and volumes by 1.7% on average. Its competing phases and elements may have used any of our builds. Put on one zero, their energies agreed within 0.13 meV per atom in nine of ten, but about one magnetic run in fifty ended in another state."}}, "run_times": {"relaxation_and_ground_state": ["The learned potential PET-OMat, first guess at the structure, which DFT may not use (10 atoms): 13 s on 4 vCPUs (AMD EPYC).", "Our DFT code, r²SCAN+rVV10 single point (10 atoms, 36 k-points, spin-polarised): 36 s on 4 vCPUs (Intel Xeon).", "Our DFT code, r²SCAN+rVV10 single point, 11 runs (spin-polarised): from 13 s (10 atoms, 144 k-points, light settings) to 68 s (20 atoms, 200 k-points) on 16 vCPUs, summing to 5.5 min.", "Our DFT code, r²SCAN+rVV10 relaxation (10 atoms, 144 k-points, spin-polarised, 4 steps): 26 s on 16 vCPUs (Intel Xeon).", "Our DFT code, r²SCAN+rVV10 single point with band energies (20 atoms, 200 k-points, bands at 137 k-points, spin-polarised): 71 s on 16 vCPUs (AMD EPYC).", "Our DFT code, r²SCAN+rVV10 single point with density of states (20 atoms, 36 k-points, 288-point k-mesh for the density of states, spin-polarised): 68 s on 16 vCPUs (Intel Xeon).", "Our DFT code, r²SCAN+rVV10+SOC single point with density of states (20 atoms, 36 k-points, 288-point k-mesh for the density of states): 4.3 min on 16 vCPUs (Intel Xeon).", "Together these used 3.4 vCPU-hours."]}}